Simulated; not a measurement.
{"formula": "ReH6Cl12", "space_group": "P-1", "property": "band gap", "method": {"name": "HSE06, without phonons or spin–orbit coupling", "program": "dft", "known_error": "In our one test on a magnet of a 4d or 5d metal HSE06's gap was about 2 eV wider than the measured one, and in 44 magnetic insulators of 3d metals it missed by 0.7 eV on average."}, "notes": ["The least direct gap is taken within one spin.", "HSE06's band edges were sought on its k-mesh, at points where the ground state's bands lie at or near their edges, and where its own levels pointed to a narrower gap. So a place that symmetry doesn't fix is usually taken from those bands, and is only rough.", "Spin–orbit coupling, which is left out, may change this gap.", "An atomic sphere holds only a third to three quarters of a 4d or 5d ion's spin.", "Coordinates of k are in the reciprocal axes of the conventional cell.", "The remaining notes are on the crystal's structure and ground state.", "The magnetic orders were compared without spin–orbit coupling, which is strong on Re, and can change which is lowest.", "r²SCAN+rVV10 can choose the wrong magnetic order, or give one to a crystal that really has none."], "caution": "The crystal's structure or ground state is in some doubt; see the notes after the results.", "structure": {"cell": {"a": 6.17, "b": 7.478, "c": 8.993, "alpha": 105.18, "beta": 97.29, "gamma": 93.75}, "sites": [["Re", "1a", 0, 0, 0], ["H", "2i", 0.0631, 0.7926, 0.4918], ["H", "2i", 0.2947, 0.6876, 0.2658], ["H", "2i", 0.3702, 0.4075, 0.6369], ["Cl", "2i", 0.1124, 0.7431, 0.8411], ["Cl", "2i", 0.1272, 0.179, 0.8521], ["Cl", "2i", 0.2374, 0.3861, 0.5069], ["Cl", "2i", 0.2515, 0.8845, 0.4945], ["Cl", "2i", 0.3349, 0.0566, 0.1526], ["Cl", "2i", 0.3708, 0.5595, 0.163]], "relaxed_in": "r²SCAN+rVV10", "starting_structure": "a calculated one from the Alexandria database"}, "values": {"band_gap_eV": 1.06, "gap_type": "indirect", "valence_top_at": "near k = (0.25, −0.25, 0)", "conduction_bottom_at": "zone-boundary point k = (0, 0.5, 0)", "least_direct_gap_eV": 1.09, "least_direct_gap_at": "zone-boundary point k = (0, 0.5, 0)", "band_gap_with_spin_orbit_eV": null, "sizes_of_the_largest_moments_within_atomic_spheres_μB": {"Re": 0.6}}, "ground_state": {"method": "r²SCAN+rVV10", "program": "dft", "energy_above_hull_meV_per_atom": 21, "band_gap_eV": 0.16, "band_gap_with_spin_orbit_eV": 0.17, "magnetic_order": "ferromagnetic", "kind_of_order_is_decided_in_this_method": false}, "notes_on_the_results": {"notes": ["Both edges belong to the majority spin.", "HSE06 with spin–orbit coupling isn't set up here for magnets. The change that the coupling makes in r²SCAN+rVV10 would leave a gap of 1.07 eV, but what it does to this partly filled shell there needn't hold in HSE06.", "The remaining notes are on the crystal's structure and ground state.", "The crystal's relaxation began in space group R-3 with 19 atoms in the primitive cell, and didn't keep that symmetry.", "The magnetic order is undecided, since the lowest states are too close to rank with confidence."]}, "run_times": {"this_property": ["HSE06 single point with band energies, 2 runs (19 atoms, 24 k-points, spin-polarised): 91 s (bands at 8 k-points) and 2.4 min (bands at 7 k-points) on 16 vCPUs (Intel Xeon)."]}}